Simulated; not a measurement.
{"title": "Selective deposition: binding and first reactions of PH₃ [phosphine] on Si₀.₅Ge₀.₅(100)-(2×1), with one H on each dimer atom", "notation": "A star marks what is bound to the surface.", "series": [{"series": "Selective deposition: PH₃ [phosphine] on each surface", "what_changes": "the surface"}, {"series": "Selective deposition: each precursor on Si₀.₅Ge₀.₅(100)-(2×1), with one H on each dimer atom", "what_changes": "the precursor"}], "method": {"slab": "The slab was cut from the bulk crystal, with 7 atomic layers and an H-capped back. The lowest 2 layers and their H are held. For this record DFT relaxed all but the 32 held atoms of the slab's 80 (Ge₂₈Si₂₈H₂₄), in a periodic cell of 11.07 by 11.07 Å at 90° (1.22 nm²) that is 27.5 Å high.", "dft": "Plane-wave PAW DFT, with a cutoff of 510 eV (around which the plane waves fade out), a 2×2 mesh of k-points shifted from Γ by 0.5 and 0.5 of a step, Gaussian smearing of 0.01 eV and a dipole correction. Each gas is one molecule in a box, at the same cutoff. Structures were converged on r²SCAN+rVV10's own forces, to 0.03 eV/Å unless a doubt says otherwise, by our optimiser, in which a learned potential only chooses the next point. Each energy is then a single point with a search for lower electronic states, magnetic ones included. The values in HSE06-D3(BJ), optB88-vdW, rev-vdW-DF2 and ωB97M-V are such single points on r²SCAN+rVV10's structures, and not those methods' own minima or saddles.", "search_for_poses": "Poses of the whole molecule were proposed by the learned potential PET-MAD-S 1.6.0 and another learned potential, from 208 starts and by brief heating. DFT relaxed 6 of the lowest. The bound state is the lowest that stayed whole, of those and of the reactions' own starts, and a lower one may exist.", "search_for_reactions": "The sorts of reaction were chosen by rule, from the molecule's groups and the face's sites. Each was searched with the potential PET-MAD (PET-MAD-S 1.6, learned from r²SCAN without spin), with D3(BJ) added, from many docked starts at a few sites of each kind and from the lowest poses, by climbing from half-made bonds and by driving them. A second search with a learned potential proposed further paths. DFT followed the likeliest paths of the likeliest sorts, going by their tops and by how firmly their products are held. A product is its own path's, and a lower one may lie at another site. A saddle has a negative curvature in DFT, and was followed down on both sides. No barrier was searched for between the gas, the bound state and a path's own start. A lower path, or another reaction altogether, may exist.", "warnings": "The optimiser's points go through the program's interface for dynamics, which can warn of a trajectory's energy whenever the search jumps to an unrelated structure. A real change of electronic state at a given structure shows against its single point, and is then listed as a doubt.", "states": "All of these are r²SCAN+rVV10's, unless a key names another method. An atom's number is its place in the cell, and a bonded neighbour is any atom within about 1.3 times the sum of the covalent radii, which at a saddle can be a mere contact. Energies count from the surface before the step, with any arriving gas far away. An imaginary wavenumber is from DFT's curvature along a direction that the optimiser's model gave, so its size is a lower limit. Bader's charges are left out where their basins were doubtful, and on a slab with covalent bonds between like atoms, where their signs can mislead. Löwdin's are on another scale, and are too positive by the electrons that their orbitals miss, as their mean shows. A slab's gap and edges are those of the whole thin slab at its k-points, surface states and underside included, so they aren't the material's own. Those points omit Γ, so they can overstate even the slab's gap, and serve only to compare states. Where a molecule has no bound empty level, its LUMO is a state of its box. The dipole is the whole cell's, and is positive where its positive end is on top. Lists of vibrations hold the other atoms still, and so can give a smaller imaginary one. Positions are those of the molecule and the atoms that hold it, with the vacuum along +z."}, "known_errors": ["This method's transition states missed our check against measurements: r²SCAN+rVV10 put 18 of 19, mostly of small molecules on silicon and metals, lower against the gas than experiments do, and was off by 0.38 eV on average (76% of their mean size, or 3.7 decades in a rate at 250 °C), and rev-vdW-DF2 by 0.30 eV (59%). A second check judged r²SCAN+rVV10's mean errors by pass marks that we fixed beforehand. Its measurements are mostly of small molecules, and its desorptions mostly of weakly bound ones, near 200 K. The 55 free-energy barriers to desorption from metals were 22% off, mostly too high, which passes, but is no better than guessing one value for all (rev-vdW-DF2 was 30% off, mostly too low, and misses). Without Au and Ag r²SCAN+rVV10's error is 32%, which would miss. The 31 on bare oxides and graphite were 18% off, which passes (rev-vdW-DF2 was 29% off, and misses). The 20 prefactors of desorption were 1.5 decades off, mostly too high, which only just passes, but is no better than guessing one value for all. The 16 free-energy barriers to a first reaction on metals were 26% off, mostly too low, which misses (rev-vdW-DF2 was 26% off, mostly too low, and misses). The 14 free-energy barriers to a layer's decomposition on metals were 51% off, mostly too high, which misses, and is no better than guessing one value for all (rev-vdW-DF2 was 50% off, and misses). The worst was four times too high, in a perfect layer that left its fragments no free site, and 3 more layers gave no value. The 10 chances that a precursor reacts at a collision were 4.2 decades off, too high in 8, which misses, and is no better than guessing one value for all (rev-vdW-DF2 was 4.0 decades off, too high in 8, and misses). About half of those references are our estimates from the dose that saturates a face, whereas the calculation is for its best site. The 12 chances that H₂ or CH₄ reacts at a collision with a metal were 1.6 decades off, too high in 12, which passes (rev-vdW-DF2 was 1.0 decades off, too high in 10, and passes). The 43 full layers' densities were 27% off, which misses. On metals the outcome was right for 42 of 43 molecules that react on heating, and 18 of 27 that leave whole, which misses. Another 5 of its slowest cases hadn't ended. No rate was checked for a precursor of Mo, Ru or Hf, on a native oxide, or for any precursor on a layer.", "In r²SCAN+rVV10, 39 bound states moved by 0.02 eV on average (1% of the binding), and by 0.2 eV at most. The tops of 34 fastest reactions moved by 0.11 eV (11% of the barrier): four were lower by 0.1 to 0.5 eV, and three were higher, the worst by 0.8 and 1.2 eV. Once a slower reaction's top fell by 0.5 eV, which made it the fastest. Both searches share their potentials and their rules for sites, so they can miss the same path.", "Outside the rates, energies are electronic ones, extrapolated to no smearing, with no zero-point, thermal or entropy terms and no spin–orbit coupling. They hold for this slab and coverage, and the slab's size wasn't varied for this case.", "The face is one ideal slab, without steps, defects or impurities other than any that its description names, and it carries one such molecule in each cell.", "These are calculated steps on ideal slabs, and no forecast of whether or where a film grows, even where the methods agree. A rule that we built on such steps called 22 of 50 published cases of selective deposition rightly (44%), where always saying “no selectivity” gets 25.", "Our H-terminated SiGe(100) is taken to keep all its H, but a dimer's loss of H₂ costs only 1.7 eV on average in r²SCAN+rVV10. So a hot face has some bare dimers, whose reactions are left out, and can outweigh those that are given."], "doubts": ["The alloy is one random arrangement, with each layer half Ge and every dimer Si–Ge, whereas Ge gathers at a real face."], "binding": {"value": {"quantity": "adsorption energy, which is negative where it binds. With its sign turned it's the barrier to desorption, if none lies in the way of adsorption", "eV": {"r²SCAN+rVV10": -0.23, "HSE06-D3(BJ)": -0.33, "optB88-vdW": -0.28, "rev-vdW-DF2": -0.22, "ωB97M-V": -0.3}, "agreement": "The slab's 5 methods with dispersion agree on the sign, and span 0.11 eV, or 48% of r²SCAN+rVV10's value."}, "relaxed_poses_above_the_lowest_in_r²SCAN+rVV10_eV": "0.00, 0.00, 0.00, 0.00, 0.00, 0.00. These are the relaxations' own energies, before any search for a lower magnetic state.", "held_by": "no bond or hydrogen bond, going by distances", "shortest_distances_Å": {"its P to the face's H": 2.93}, "states": {"the surface alone": {"bonded_neighbours_Å": {"H77": "Si53 1.49", "H80": "Ge56 1.54"}, "loewdin_charges_e": {"H77": -0.05, "H80": -0.01, "mean of all atoms": 0.03}, "gap_eV": {"r²SCAN+rVV10": 1.68, "HSE06-D3(BJ)": 2.07}, "band_edges_from_the_vacuum_eV": {"r²SCAN+rVV10": {"highest_filled": -5.06, "lowest_empty": -3.38}, "HSE06-D3(BJ)": {"highest_filled": -5.27, "lowest_empty": -3.2}}, "dipole_e_Å": 0.01}, "the free molecule": {"bonded_neighbours_Å": {"P81": "H84 1.42, H82 1.42, H83 1.42"}, "loewdin_charges_e": {"P81": 0.06, "mean of all atoms": 0.05}, "homo_lumo_gap_eV": {"r²SCAN+rVV10": 6.77, "HSE06-D3(BJ)": 6.92}}, "the bound molecule": {"bonded_neighbours_Å": {"H77": "Si53 1.49", "H80": "Ge56 1.54", "P81": "H84 1.42, H83 1.42, H82 1.42"}, "loewdin_charges_e": {"H77": -0.06, "H80": -0.03, "P81": 0.06, "mean of all atoms": 0.03}, "gap_eV": {"r²SCAN+rVV10": 1.67, "HSE06-D3(BJ)": 2.07}, "dipole_e_Å": 0.1}}, "vibrations": {"method": "r²SCAN+rVV10, harmonic, with imaginary wavenumbers written as negative", "moving_atoms": "H3P", "zero_point_energy_less_the_reactants_eV": 0.04, "wavenumbers_per_cm": [2406, 2396, 2384, 1122, 1120, 988, 199, 170, 150, 56, 54, 49]}, "positions_Å": "Si53 -0.57 6.06 15.13; Ge56 3.27 2.16 15.14; H77 -0.28 5.68 16.54; H80 2.85 2.45 16.59; P81 2.53 5.30 17.30; H82 3.59 4.88 18.15; H83 2.15 6.37 18.14; H84 1.60 4.40 17.87"}, "reactions": [{"sort": "scission of its P–H bond", "equation": "PH₃ → PH₂* + H*, opening one of the face's Si–Ge bonds", "reacting_bonds": {"where_the_path's_search_began": "with the molecule's P brought to a GeH bonded to three Si, and its H to a SiH bonded to three Ge, across the bond between those", "bonds_to_form": ["P81–Ge50", "H82–Si53"], "bonds_to_break": ["P81–H82", "Ge50–Si53"]}, "outcome": "Two saddles were found on the path.", "values": [{"quantity": "barrier, from the bound molecule to the highest saddle", "eV": {"r²SCAN+rVV10": 1.61, "HSE06-D3(BJ)": 1.57, "optB88-vdW": 1.53, "rev-vdW-DF2": 1.51, "ωB97M-V": 1.89}, "agreement": "The slab's 5 methods with dispersion span 0.38 eV, or 24% of r²SCAN+rVV10's value."}, {"quantity": "energy of the highest saddle, from the reactants apart", "eV": {"r²SCAN+rVV10": 1.38, "HSE06-D3(BJ)": 1.24, "optB88-vdW": 1.24, "rev-vdW-DF2": 1.29, "ωB97M-V": 1.58}, "agreement": "The slab's 5 methods with dispersion agree on the sign, and span 0.34 eV, or 25% of r²SCAN+rVV10's value."}, {"quantity": "reaction energy with all the products on the surface, from the reactants apart", "eV": {"r²SCAN+rVV10": -0.25, "HSE06-D3(BJ)": -0.34, "optB88-vdW": -0.32, "rev-vdW-DF2": -0.23, "ωB97M-V": -0.3}, "agreement": "The slab's 5 methods with dispersion agree on the sign, and span 0.11 eV, or 44% of r²SCAN+rVV10's value."}], "states": [{"state": "the path's start", "is": "a minimum", "energy_eV": -0.15, "lengths_Å": {"P81–Ge50": 3.94, "H82–Si53": 4.24, "P81–H82": 1.42, "Ge50–Si53": 2.45}, "bonded_neighbours_Å": {"Ge50": "H74 1.54, Si47 2.40, Si42 2.41, Si53 2.45", "Si53": "H77 1.49, Ge46 2.38, Ge45 2.40, Ge50 2.45", "P81": "H82 1.42, H83 1.42, H84 1.42", "H82": "P81 1.42"}, "loewdin_charges_e": {"Ge50": 0.02, "Si53": 0.23, "P81": 0.07, "H82": 0.04, "mean of all atoms": 0.03}, "gap_eV": {"r²SCAN+rVV10": 1.68, "HSE06-D3(BJ)": 2.07}, "dipole_e_Å": 0.15}, {"state": "saddle 1", "is": "a saddle", "energy_eV": 1.37, "lengths_Å": {"P81–Ge50": 2.49, "H82–Si53": 3.04, "P81–H82": 1.4, "Ge50–Si53": 3.12}, "angles_deg": {"H82–P81–Ge50": 110, "Si53–Ge50–P81": 70, "P81–H82–Si53": 86, "Ge50–Si53–H82": 64}, "imaginary_wavenumber_per_cm": 140, "bonded_neighbours_Å": {"Ge50": "H74 1.58, Si42 2.39, Si47 2.40, P81 2.49", "Si53": "H77 1.51, Ge46 2.37, Ge45 2.39", "P81": "H83 1.40, H82 1.40, H84 1.43, Ge50 2.49", "H82": "P81 1.40"}, "loewdin_charges_e": {"Ge50": 0.11, "Si53": -0.06, "P81": 0.38, "H82": 0.07, "mean of all atoms": 0.03}, "gap_eV": {"r²SCAN+rVV10": 1.47, "HSE06-D3(BJ)": 1.85}, "dipole_e_Å": 0.44}, {"state": "intermediate 1", "is": "a minimum", "energy_eV": 1.07, "lengths_Å": {"P81–Ge50": 2.37, "H82–Si53": 2.88, "P81–H82": 1.41, "Ge50–Si53": 3.64}, "other_bonds_since_the_reactants": "Si53–P81 formed"}, {"state": "saddle 2", "is": "a saddle", "energy_eV": 1.38, "lengths_Å": {"P81–Ge50": 2.35, "H82–Si53": 2.4, "P81–H82": 1.44, "Ge50–Si53": 3.89}, "angles_deg": {"H82–P81–Ge50": 109, "Si53–Ge50–P81": 59, "P81–H82–Si53": 120, "Ge50–Si53–H82": 54}, "imaginary_wavenumber_per_cm": 614, "bonded_neighbours_Å": {"Ge50": "H74 1.55, P81 2.35, Si47 2.39, Si42 2.40", "Si53": "H77 1.51, Ge46 2.39, Ge45 2.40", "P81": "H83 1.40, H84 1.43, H82 1.44, Ge50 2.35", "H82": "P81 1.44"}, "loewdin_charges_e": {"Ge50": 0.1, "Si53": -0.16, "P81": 0.42, "H82": 0.09, "mean of all atoms": 0.03}, "gap_eV": {"r²SCAN+rVV10": 1.53, "HSE06-D3(BJ)": 1.91}, "dipole_e_Å": 0.43}, {"state": "the path's end", "is": "a minimum", "energy_eV": -0.25, "lengths_Å": {"P81–Ge50": 2.35, "H82–Si53": 1.49, "P81–H82": 2.65, "Ge50–Si53": 4.22}, "bonded_neighbours_Å": {"Ge50": "H74 1.55, P81 2.35, Si47 2.39, Si42 2.41", "Si53": "H82 1.49, H77 1.49, Ge46 2.38, Ge45 2.38", "P81": "H83 1.42, H84 1.42, Ge50 2.35", "H82": "Si53 1.49"}, "loewdin_charges_e": {"Ge50": 0.11, "Si53": 0.32, "P81": 0.01, "H82": -0.08, "mean of all atoms": 0.03}, "gap_eV": {"r²SCAN+rVV10": 1.72, "HSE06-D3(BJ)": 2.12}, "dipole_e_Å": -0.01}], "vibrations_at_its_top": {"method": "r²SCAN+rVV10, harmonic, with imaginary wavenumbers written as negative", "moving_atoms": "H3P", "zero_point_energy_less_the_reactants_eV": 0.03, "wavenumbers_per_cm": [2484, 2285, 2151, 1109, 934, 602, 491, 411, 258, 133, 54, -606]}, "positions_Å": {"saddle 2": "Si42 6.92 6.83 13.81; Ge45 9.73 4.26 13.89; Ge46 12.31 6.90 13.99; Si47 9.80 9.69 13.87; Ge50 8.13 8.47 15.07; Si53 10.84 5.70 15.45; H74 7.11 9.49 15.63; H77 11.83 4.72 16.04; P81 8.72 7.65 17.19; H82 9.17 6.29 17.07; H83 9.88 8.25 17.70; H84 7.76 8.04 18.18", "the path's end": "Si42 6.97 6.86 13.87; Ge45 9.66 4.18 13.84; Ge46 12.38 6.96 13.93; Si47 9.75 9.67 13.92; Ge50 8.13 8.48 15.22; Si53 11.08 5.47 15.24; H74 7.01 9.54 15.41; H77 12.00 4.54 15.96; P81 8.64 7.90 17.43; H82 10.27 6.17 16.27; H83 9.99 8.33 17.36; H84 8.20 9.17 17.91"}}, {"sort": "exchange of its H with the face's Si–H", "equation": "Si–H* + PH₃ → Si–PH₂* + H₂", "reacting_bonds": {"where_the_path's_search_began": "at a SiH bonded to three Ge, with that group's own hydrogen", "bonds_to_form": ["H77–H82", "P81–Si53"], "bonds_to_break": ["Si53–H77", "P81–H82"]}, "outcome": "One saddle was found on the path.", "values": [{"quantity": "barrier, from the bound molecule to the highest saddle", "eV": {"r²SCAN+rVV10": 2.08, "HSE06-D3(BJ)": 2.14, "optB88-vdW": 2.11, "rev-vdW-DF2": 2.0, "ωB97M-V": 2.58}, "agreement": "The slab's 5 methods with dispersion span 0.58 eV, or 28% of r²SCAN+rVV10's value."}, {"quantity": "energy of the highest saddle, from the reactants apart", "eV": {"r²SCAN+rVV10": 1.86, "HSE06-D3(BJ)": 1.8, "optB88-vdW": 1.82, "rev-vdW-DF2": 1.78, "ωB97M-V": 2.28}, "agreement": "The slab's 5 methods with dispersion agree on the sign, and span 0.50 eV, or 27% of r²SCAN+rVV10's value."}, {"quantity": "reaction energy with all the products on the surface, from the reactants apart", "eV": {"r²SCAN+rVV10": -0.31, "HSE06-D3(BJ)": -0.42, "optB88-vdW": -0.39, "rev-vdW-DF2": -0.35, "ωB97M-V": -0.26}, "agreement": "The slab's 5 methods with dispersion agree on the sign, and span 0.16 eV, or 52% of r²SCAN+rVV10's value."}, {"quantity": "reaction energy with the by-product in the gas, from the reactants apart", "eV": {"r²SCAN+rVV10": -0.28, "HSE06-D3(BJ)": -0.36, "optB88-vdW": -0.34, "rev-vdW-DF2": -0.31, "ωB97M-V": -0.21}, "agreement": "The slab's 5 methods with dispersion agree on the sign, and span 0.15 eV, or 54% of r²SCAN+rVV10's value."}, {"quantity": "desorption energy of the by-product, which includes the surface's relaxation afterwards, with no barrier searched for", "eV": {"r²SCAN+rVV10": 0.03, "HSE06-D3(BJ)": 0.06, "optB88-vdW": 0.05, "rev-vdW-DF2": 0.04, "ωB97M-V": 0.05}, "agreement": "The slab's 5 methods with dispersion agree on the sign, and span 0.03 eV."}], "states": [{"state": "the saddle", "is": "a saddle", "energy_eV": 1.86, "lengths_Å": {"H77–H82": 1.23, "P81–Si53": 2.35, "Si53–H77": 1.78, "P81–H82": 1.55}, "angles_deg": {"Si53–H77–H82": 113, "P81–H82–H77": 102, "H77–Si53–P81": 62, "H82–P81–Si53": 78}, "imaginary_wavenumber_per_cm": 1386, "bonded_neighbours_Å": {"Si53": "H77 1.78, P81 2.35, Ge45 2.40, Ge46 2.43, Ge50 2.47", "H77": "Si53 1.78", "P81": "H84 1.41, H83 1.45, H82 1.55, Si53 2.35", "H82": "P81 1.55"}, "loewdin_charges_e": {"Si53": 0.24, "H77": -0.12, "P81": 0.21, "H82": 0.1, "mean of all atoms": 0.03}, "gap_eV": {"r²SCAN+rVV10": 1.68, "HSE06-D3(BJ)": 2.06}, "dipole_e_Å": 0.21}, {"state": "the path's end", "is": "a minimum", "energy_eV": -0.31, "lengths_Å": {"H77–H82": 0.74, "P81–Si53": 2.27, "Si53–H77": 4.66, "P81–H82": 3.14}, "bonded_neighbours_Å": {"Si53": "P81 2.27, Ge46 2.38, Ge45 2.40, Ge50 2.45", "H77": "H82 0.74", "P81": "H84 1.42, H83 1.42, Si53 2.27", "H82": "H77 0.74"}, "loewdin_charges_e": {"Si53": 0.21, "H77": 0.03, "P81": -0.01, "H82": 0.03, "mean of all atoms": 0.03}, "gap_eV": {"r²SCAN+rVV10": 1.67, "HSE06-D3(BJ)": 2.07}, "dipole_e_Å": -0.03}, {"state": "the surface after the step", "is": "a minimum", "lengths_Å": {"P81–Si53": 2.27}, "bonded_neighbours_Å": {"Si53": "P81 2.27, Ge46 2.38, Ge45 2.40, Ge50 2.45", "P81": "H84 1.42, H83 1.42, Si53 2.27"}, "loewdin_charges_e": {"Si53": 0.22, "P81": -0.01, "mean of all atoms": 0.03}, "gap_eV": {"r²SCAN+rVV10": 1.67, "HSE06-D3(BJ)": 2.07}, "band_edges_from_the_vacuum_eV": {"r²SCAN+rVV10": {"highest_filled": -5.11, "lowest_empty": -3.44}, "HSE06-D3(BJ)": {"highest_filled": -5.33, "lowest_empty": -3.26}}, "dipole_e_Å": -0.02}]}, {"sort": "exchange of its H with the face's Ge–H", "equation": "Ge–H* + PH₃ → Ge–PH₂* + H₂", "reacting_bonds": {"where_the_path's_search_began": "at a GeH bonded to two Ge and one Si, with that group's own hydrogen", "bonds_to_form": ["H76–H82", "P81–Ge52"], "bonds_to_break": ["Ge52–H76", "P81–H82"]}, "outcome": "One saddle was found on the path.", "values": [{"quantity": "barrier, from the bound molecule to the highest saddle", "eV": {"r²SCAN+rVV10": 2.13, "HSE06-D3(BJ)": 2.24, "optB88-vdW": 2.0, "rev-vdW-DF2": 1.95, "ωB97M-V": 2.66}, "agreement": "The slab's 5 methods with dispersion span 0.71 eV, or 33% of r²SCAN+rVV10's value."}, {"quantity": "energy of the highest saddle, from the reactants apart", "eV": {"r²SCAN+rVV10": 1.9, "HSE06-D3(BJ)": 1.91, "optB88-vdW": 1.72, "rev-vdW-DF2": 1.73, "ωB97M-V": 2.36}, "agreement": "The slab's 5 methods with dispersion agree on the sign, and span 0.64 eV, or 34% of r²SCAN+rVV10's value."}, {"quantity": "reaction energy with all the products on the surface, from the reactants apart", "eV": {"r²SCAN+rVV10": -0.34, "HSE06-D3(BJ)": -0.44, "optB88-vdW": -0.46, "rev-vdW-DF2": -0.4, "ωB97M-V": -0.29}, "agreement": "The slab's 5 methods with dispersion agree on the sign, and span 0.17 eV, or 50% of r²SCAN+rVV10's value."}, {"quantity": "reaction energy with the by-product in the gas, from the reactants apart", "eV": {"r²SCAN+rVV10": -0.32, "HSE06-D3(BJ)": -0.39, "optB88-vdW": -0.41, "rev-vdW-DF2": -0.36, "ωB97M-V": -0.24}, "agreement": "The slab's 5 methods with dispersion agree on the sign, and span 0.17 eV, or 53% of r²SCAN+rVV10's value."}, {"quantity": "desorption energy of the by-product, which includes the surface's relaxation afterwards, with no barrier searched for", "eV": {"r²SCAN+rVV10": 0.03, "HSE06-D3(BJ)": 0.06, "optB88-vdW": 0.05, "rev-vdW-DF2": 0.04, "ωB97M-V": 0.05}, "agreement": "The slab's 5 methods with dispersion agree on the sign, and span 0.03 eV."}], "states": [{"state": "the saddle", "is": "a saddle", "energy_eV": 1.9, "lengths_Å": {"H76–H82": 0.95, "P81–Ge52": 2.78, "Ge52–H76": 1.9, "P81–H82": 1.72}, "angles_deg": {"Ge52–H76–H82": 125, "P81–H82–H76": 113, "H76–Ge52–P81": 54, "H82–P81–Ge52": 65}, "imaginary_wavenumber_per_cm": 1017, "bonded_neighbours_Å": {"Ge52": "H76 1.90, Si49 2.45, Ge44 2.46, Ge45 2.49, P81 2.78", "H76": "H82 0.95, Ge52 1.90", "P81": "H84 1.42, H83 1.45, H82 1.72, Ge52 2.78", "H82": "H76 0.95, P81 1.72"}, "loewdin_charges_e": {"Ge52": 0.09, "H76": -0.03, "P81": 0.02, "H82": 0.09, "mean of all atoms": 0.03}, "gap_eV": {"r²SCAN+rVV10": 1.54, "HSE06-D3(BJ)": 1.96}, "dipole_e_Å": 0.0}, {"state": "the path's end", "is": "a minimum", "energy_eV": -0.34, "lengths_Å": {"H76–H82": 0.74, "P81–Ge52": 2.34, "Ge52–H76": 4.43, "P81–H82": 3.46}, "bonded_neighbours_Å": {"Ge52": "P81 2.34, Ge44 2.45, Ge45 2.45, Si49 2.46", "H76": "H82 0.74", "P81": "H84 1.42, H83 1.42, Ge52 2.34", "H82": "H76 0.74"}, "loewdin_charges_e": {"Ge52": 0.08, "H76": 0.03, "P81": 0.01, "H82": 0.04, "mean of all atoms": 0.03}, "gap_eV": {"r²SCAN+rVV10": 1.67, "HSE06-D3(BJ)": 2.07}, "dipole_e_Å": -0.04}, {"state": "the surface after the step", "is": "a minimum", "lengths_Å": {"P81–Ge52": 2.33}, "bonded_neighbours_Å": {"Ge52": "P81 2.33, Ge44 2.45, Ge45 2.45, Si49 2.45", "P81": "H83 1.42, H84 1.42, Ge52 2.33"}, "loewdin_charges_e": {"Ge52": 0.08, "P81": 0.01, "mean of all atoms": 0.03}, "gap_eV": {"r²SCAN+rVV10": 1.67, "HSE06-D3(BJ)": 2.07}, "band_edges_from_the_vacuum_eV": {"r²SCAN+rVV10": {"highest_filled": -5.14, "lowest_empty": -3.46}, "HSE06-D3(BJ)": {"highest_filled": -5.35, "lowest_empty": -3.28}}, "dipole_e_Å": -0.04}]}], "rates": {"about": "Rates are by transition-state theory, from each named method's energies on r²SCAN+rVV10's structures, with a value for each temperature. The spread is the range of the methods' logarithms. rev-vdW-DF2 and optB88-vdW are close kin, so their agreement shows little. Gases are ideal, with their translation, rigid rotation, symmetry number and spin. Calculated vibrations are r²SCAN+rVV10's harmonic ones, of the whole molecule and of the surface's light atoms that it engages. A small imaginary one counts as real, and any under 50 cm⁻¹ is raised to that. Estimated vibrations come from a rule of ours, which turns a gas's rigid motions into soft vibrations and is fitted to calculated ones, so their prefactors are only typical ones. On 919 calculated states, most of them outside that fit, it misses the free energy's thermal part by 12% on average (about 13-fold in a rate at 280 °C), and by far more with bulky ligands, so it's shifted to match a like calculated state where there is one. Every site is taken to cover 0.2 nm², to match the calculated one, to ignore its neighbours and to trap each molecule that strikes it while it's empty. Desorption follows from that by detailed balance. “At once” marks a constant over kT/h, about 10¹³ s⁻¹, where this theory fails and no spread is given. A reaction's rate is how fast an unreacted site is converted for good, if that were its only reaction. A product can fall back until its by-product leaves, or until a further step uses it up, which is assumed to take a second. Only the time that a site spends unreacted is counted, so a rate can exceed that step's. The rate includes the wait for a molecule, so it can't exceed the collisions, and methods that all reach that limit may still differ on the barrier. Tunnelling, other conformers and a weakly bound molecule's free gliding are left out, so the spread isn't the whole error. These are single steps on an ideal face, and not rates of growth.", "celsius": [150, 250, 350, 450], "gas_pressure_Pa": 10, "log10_collisions_with_a_site_per_second": [4.6, 4.6, 4.6, 4.5], "the_whole_molecule": {"vibrations": "calculated", "entropy_of_adsorption_J_per_mol_K_at_250_C_and_1_bar": -111, "desorption": {"log10_rate_constant_per_second": {"r²SCAN+rVV10": [12.8, "at once", "at once", "at once"], "rev-vdW-DF2": [12.9, "at once", "at once", "at once"], "optB88-vdW": [12.2, 12.6, 12.8, 13.0], "HSE06-D3(BJ)": [11.5, 12.1, 12.4, 12.6], "ωB97M-V": [11.9, 12.4, 12.6, 12.8], "spread": [1.4, null, null, null]}}, "log10_share_of_sites_taken_if_it_did_not_react": {"r²SCAN+rVV10": [-8.2, -8.5, -8.7, -8.8], "rev-vdW-DF2": [-8.2, -8.6, -8.7, -8.9], "optB88-vdW": [-7.5, -8.0, -8.3, -8.4], "HSE06-D3(BJ)": [-6.9, -7.5, -7.8, -8.1], "ωB97M-V": [-7.3, -7.8, -8.1, -8.3], "spread": [1.3, 1.1, 0.9, 0.8]}}, "reactions": [{"equation": "PH₃ → PH₂* + H*, opening one of the face's Si–Ge bonds", "note": "By r²SCAN+rVV10 at 450 °C its product mostly falls back, so its rate rests on the assumed further step, and would be higher if that is quicker.", "vibrations": "calculated", "over_its_transition_state_from_the_bound_molecule": {"log10_prefactor_per_second_at_250_C": 11.0, "arrhenius_activation_energy_eV_at_250_C": {"r²SCAN+rVV10": 1.58, "rev-vdW-DF2": 1.48, "optB88-vdW": 1.5, "HSE06-D3(BJ)": 1.54, "ωB97M-V": 1.86}, "log10_rate_constant_per_second": {"r²SCAN+rVV10": [-7.8, -4.2, -1.7, 0.0], "rev-vdW-DF2": [-6.6, -3.2, -0.9, 0.7], "optB88-vdW": [-6.8, -3.4, -1.1, 0.6], "HSE06-D3(BJ)": [-7.3, -3.8, -1.4, 0.3], "ωB97M-V": [-11.1, -6.8, -4.0, -1.9], "spread": [4.5, 3.6, 3.1, 2.6]}}, "log10_reverse_rate_constant_per_second": {"r²SCAN+rVV10": [-7.1, -3.4, -0.9, 0.9], "rev-vdW-DF2": [-5.7, -2.3, 0.1, 1.7], "optB88-vdW": [-6.3, -2.8, -0.4, 1.4], "HSE06-D3(BJ)": [-6.5, -2.9, -0.5, 1.3], "ωB97M-V": [-10.1, -5.9, -2.9, -0.8], "spread": [4.4, 3.6, 3.0, 2.5]}, "log10_rate_of_first_reaching_its_product_per_site_per_second": {"r²SCAN+rVV10": [-15.9, -12.7, -10.4, -8.8], "rev-vdW-DF2": [-14.8, -11.8, -9.7, -8.1], "optB88-vdW": [-14.3, -11.3, -9.3, -7.8], "HSE06-D3(BJ)": [-14.2, -11.3, -9.3, -7.8], "ωB97M-V": [-18.3, -14.6, -12.0, -10.2], "spread": [4.1, 3.3, 2.7, 2.4]}, "log10_rate_per_site_per_second_if_it_were_the_only_reaction": {"r²SCAN+rVV10": [-15.9, -12.7, -10.5, -9.8], "rev-vdW-DF2": [-14.8, -11.8, -10.0, -9.9], "optB88-vdW": [-14.3, -11.3, -9.5, -9.2], "HSE06-D3(BJ)": [-14.2, -11.3, -9.4, -9.1], "ωB97M-V": [-18.3, -14.6, -12.0, -10.2], "spread": [4.1, 3.3, 2.6, 1.1]}}, {"equation": "Si–H* + PH₃ → Si–PH₂* + H₂", "vibrations": "calculated and estimated", "over_its_transition_state_from_the_bound_molecule": {"log10_prefactor_per_second_at_250_C": 11.0, "log10_rate_constant_per_second": {"r²SCAN+rVV10": [-12.8, -8.2, -5.1, -2.9], "rev-vdW-DF2": [-11.8, -7.5, -4.5, -2.3], "optB88-vdW": [-13.0, -8.4, -5.3, -3.1], "HSE06-D3(BJ)": [-13.4, -8.8, -5.6, -3.3], "ωB97M-V": [-18.7, -13.1, -9.2, -6.4], "spread": [6.9, 5.6, 4.7, 4.1]}}, "log10_rate_per_site_per_second_if_it_were_the_only_reaction": {"r²SCAN+rVV10": [-21.0, -16.7, -13.8, -11.7], "rev-vdW-DF2": [-20.1, -16.0, -13.2, -11.2], "optB88-vdW": [-20.6, -16.4, -13.6, -11.5], "HSE06-D3(BJ)": [-20.3, -16.2, -13.4, -11.4], "ωB97M-V": [-26.0, -20.8, -17.3, -14.7], "spread": [5.9, 4.8, 4.1, 3.5]}}, {"equation": "Ge–H* + PH₃ → Ge–PH₂* + H₂", "vibrations": "calculated and estimated", "over_its_transition_state_from_the_bound_molecule": {"log10_prefactor_per_second_at_250_C": 11.0, "log10_rate_constant_per_second": {"r²SCAN+rVV10": [-12.7, -8.2, -5.1, -2.8], "rev-vdW-DF2": [-10.5, -6.4, -3.6, -1.6], "optB88-vdW": [-11.2, -6.9, -4.0, -2.0], "HSE06-D3(BJ)": [-14.0, -9.2, -6.0, -3.6], "ωB97M-V": [-19.0, -13.2, -9.4, -6.5], "spread": [8.5, 6.8, 5.8, 4.9]}}, "log10_rate_per_site_per_second_if_it_were_the_only_reaction": {"r²SCAN+rVV10": [-20.9, -16.7, -13.8, -11.7], "rev-vdW-DF2": [-18.8, -15.0, -12.3, -10.4], "optB88-vdW": [-18.7, -14.9, -12.3, -10.4], "HSE06-D3(BJ)": [-20.9, -16.7, -13.8, -11.7], "ωB97M-V": [-26.2, -21.0, -17.4, -14.8], "spread": [7.5, 6.1, 5.1, 4.4]}}]}, "run_times": ["placing of the adsorbate's starts, by geometry alone: 3 s on 4 vCPUs (AMD EPYC).", "relaxations with a learned potential, and not DFT, 2 runs (84 atoms): 1 to 10 s each on one shared H100.", "anneals by molecular dynamics, and relaxations with a learned potential, and not DFT, 4 runs (82 to 84 atoms): 42 to 114 s each on one shared H100.", "search for poses with the learned potential PET-MAD-S 1.6.0 and D3 (84 atoms): 411 s on 16 vCPUs (Intel Xeon).", "r²SCAN+rVV10 relaxation, with the learned potential PET-MAD choosing the steps, 14 runs (80 to 84 atoms): 46 to 388 s each on 16 vCPUs (AMD EPYC, Intel Xeon).", "r²SCAN+rVV10 single point, with a search for lower electronic states, 20 runs (80 to 84 atoms): 73 to 240 s each on 16 vCPUs (AMD EPYC, Intel Xeon).", "r²SCAN+rVV10 relaxation of a molecule in the DFT code, with the learned potential PET-MAD choosing the steps, 3 runs (2 to 4 atoms): 18 to 87 s each on 8 vCPUs (AMD EPYC, Intel Xeon).", "r²SCAN+rVV10 single point of a molecule in the DFT code, with a search for lower electronic states, 3 runs (2 to 4 atoms): 21 to 26 s each on 8 vCPUs (AMD EPYC, Intel Xeon).", "search for the step's paths with the learned potential PET-MAD and D3(BJ), 3 runs (84 atoms): 1,132 to 2,231 s each on 16 vCPUs (AMD EPYC, Intel Xeon).", "first guesses at the step's saddles with the learned potential PET-MAD and D3(BJ), 3 runs (84 atoms): 192 to 323 s each on 16 vCPUs (AMD EPYC, Intel Xeon).", "searches for saddles and their ends with a learned potential, and not DFT, 9 runs (84 atoms): 24 to 211 s each on one shared H100.", "turning groups about their bonds, with no energies, 3 runs: 3 s each on 4 vCPUs (AMD EPYC).", "checks of the proposed structures with the learned potential PET-MAD and D3(BJ), 3 runs (84 atoms): 47 to 57 s each on 8 vCPUs (AMD EPYC, Intel Xeon).", "r²SCAN+rVV10 search for saddles and their ends in the DFT code, with the learned potential PET-MAD choosing the steps, 3 runs (84 atoms): 863 to 1,188 s each on 32 vCPUs (AMD EPYC, Intel Xeon).", "rev-vdW-DF2 single point of a molecule in the DFT code, with a search for lower electronic states, 3 runs (2 to 4 atoms): 11 to 31 s each on 8 vCPUs (AMD EPYC, Intel Xeon).", "optB88-vdW single point of a molecule in the DFT code, with a search for lower electronic states, 3 runs (2 to 4 atoms): 12 to 29 s each on 8 vCPUs (AMD EPYC, Intel Xeon).", "HSE06-D3(BJ) single point of a molecule in the DFT code, with a search for lower electronic states, 3 runs (2 to 4 atoms): 11 to 35 s each on 8 vCPUs (AMD EPYC, Intel Xeon).", "ωB97M-V single point of a molecule in the DFT code, with a search for lower electronic states, 3 runs (2 to 4 atoms): 35 to 63 s each on 8 vCPUs (AMD EPYC, Intel Xeon).", "rev-vdW-DF2 single point, with a search for lower electronic states, 2 runs (80 to 84 atoms): 60 to 66 s each on 16 vCPUs (AMD EPYC).", "optB88-vdW single point, with a search for lower electronic states, 2 runs (80 to 84 atoms): 60 to 61 s each on 16 vCPUs (AMD EPYC).", "HSE06-D3(BJ) single point, with a search for lower electronic states, 2 runs (80 to 84 atoms): 324 to 423 s each on 16 vCPUs (AMD EPYC).", "ωB97M-V single point, with a search for lower electronic states, 2 runs (80 to 84 atoms): 1,348 to 1,481 s each on 16 vCPUs (AMD EPYC).", "rev-vdW-DF2 single points on 4 structures in the DFT code, with a search for lower electronic states, 3 runs (84 atoms): 190 to 365 s each on 16 vCPUs (AMD EPYC, Intel Xeon).", "optB88-vdW single points on 4 structures in the DFT code, with a search for lower electronic states, 3 runs (84 atoms): 204 to 804 s each on 16 vCPUs (AMD EPYC, Intel Xeon).", "HSE06-D3(BJ) single points on 4 structures in the DFT code, with a search for lower electronic states, 3 runs (84 atoms): 2,160 to 4,648 s each on 16 vCPUs (Intel Xeon).", "ωB97M-V single points on 4 structures in the DFT code, with a search for lower electronic states, 3 runs (84 atoms): 9,368 to 17,193 s each on 16 vCPUs (Intel Xeon).", "r²SCAN+rVV10 force constants by finite differences in the DFT code, 4 runs (80 to 84 atoms): 202 to 785 s each on 16 vCPUs (AMD EPYC, Intel Xeon).", "r²SCAN+rVV10 force constants by finite differences in the DFT code (4 atoms): 112 s on 8 vCPUs (Intel Xeon)."]}